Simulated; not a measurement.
{"formula": "MoSbOF9", "space_group": "P2_1/c", "property": "Bader charges", "method": {"name": "r²SCAN+rVV10, with Bader's analysis of the density", "program": "our DFT code", "known_error": "In our tests on over 100 crystals, our DFT code's and VASP's mean charges of an element differed by 0.01 e in the median, and by about 0.3 e at most, in perchlorates, where our DFT code's match a calculation with all the electrons."}, "notes": ["Sites are numbered by element in the order of the structure's list, and are given only where an element's atoms differ by 0.05 e or more.", "A Bader charge is not an oxidation state: in a salt it's usually smaller, and in an alloy it also counts how the atoms share the space.", "Our own script averages the atoms' charges, and gives any maximum of the density on a bond between two like atoms of a non-metal or metalloid to those atoms.", "The values leave out spin–orbit coupling.", "The remaining notes are on the crystal's structure and ground state.", "In a wide-gap oxide of Ti, V, Nb, Ta, Mo or W, the gap in r²SCAN+rVV10 is typically 0 to 15% below the measured edge of absorption, by our tests."], "structure": {"cell": {"a": 7.143, "b": 10.259, "c": 11.451, "beta": 126.07}, "sites": [["Mo", "4e", 0.0021, 0.1828, 0.1536], ["Sb", "4e", 0.4014, 0.0181, 0.6844], ["O", "4e", 0.2589, 0.7467, 0.4417], ["F", "4e", 0.0498, 0.5199, 0.3125], ["F", "4e", 0.0346, 0.1377, 0.0123], ["F", "4e", 0.1308, 0.2531, 0.3311], ["F", "4e", 0.1662, 0.1502, 0.6461], ["F", "4e", 0.1869, 0.6109, 0.145], ["F", "4e", 0.2806, 0.0227, 0.489], ["F", "4e", 0.3763, 0.1128, 0.2815], ["F", "4e", 0.3963, 0.6541, 0.7766], ["F", "4e", 0.4835, 0.5154, 0.6207]], "relaxed_in": "r²SCAN+rVV10", "starting_structure": "a measured one from the Crystallography Open Database"}, "values": {"mean_charges_e": {"Mo": 3.02, "Sb": 3.4, "O": -0.62, "F": -0.64}, "charges_of_unlike_sites_e": {"F1": -0.53, "F2": -0.55, "F3": -0.53, "F4": -0.73, "F5": -0.69, "F6": -0.68, "F7": -0.74, "F8": -0.68, "F9": -0.68}, "mean_basin_volumes_Å3": {"Mo": 8.8, "Sb": 8.2, "O": 16.7, "F": 14.8}}, "ground_state": {"method": "r²SCAN+rVV10", "program": "our DFT code", "energy_above_hull_meV_per_atom": 0, "magnetic_order": "none"}, "notes_on_the_results": {"notes": ["The remaining notes are on the crystal's structure and ground state.", "Its volume ends 9% smaller than in the measured structure from which it began. The calculation leaves out thermal and zero-point expansion."]}, "run_times": {"this_property": ["Our DFT code, r²SCAN+rVV10 single point with Bader charges (48 atoms, 72 k-points): 49 s on 16 vCPUs (AMD EPYC)."]}}